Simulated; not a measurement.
{"formula": "Fe3O4", "space_group": "Fd-3m", "property": "the elastic constants, and the bulk, shear and Young's moduli, in HSE06", "method": {"name": "small strains in HSE06, starting from the crystal as relaxed in HSE06", "program": "dft", "run_in": "HSE06", "in_general": "The crystal is relaxed in HSE06, with D3 dispersion if its ground state is in HSE06+D3 or has layers, chains or molecules, and strained slightly along each independent direction, in its magnetic order. Each cell's atoms are relaxed on a coarse k-mesh, and r²SCAN's change of stress on a fine one corrects for that, except in magnetic, correlated or nearly gapless insulators. The moduli are Hill's means at 0 K. The DFT code relaxes the crystal and each strained cell's atoms, and gives the stresses. Our own scripts combine them and fit the constants."}, "caution": "Some of these results are doubtful; see the notes after them.", "structure": {"origin_choice": 2, "cell": {"a": 8.414}, "sites": [["Fe", "8a", 0.125, 0.125, 0.125], ["Fe", "16d", 0.5, 0.5, 0.5], ["O", "32e", 0.2545, 0.2545, 0.2545]], "relaxed_in": "HSE06", "starting_structure": "a measured one from the Crystallography Open Database"}, "values": {"bulk_modulus_in_HSE06_in_GPa": null, "shear_modulus_in_HSE06_in_GPa": null, "Young's_modulus_in_HSE06_in_GPa": null}, "notes_on_the_results": {"notes": ["There are no reliable elastic constants in HSE06. A strained cell lies 1.1 meV per atom lower than it would if its stress were linear in the strain, so the stresses give no reliable elastic constants. That can happen where a strain lets an open shell's orbitals or spins settle into another state, or where the crystal is near an instability.", "A linear fit to the stresses all the same gives, in GPa, C₁₁ = 239, C₁₂ = 168, C₄₄ = 61.4 (atoms relaxed under strains of about 1%, averaged over magnetic domains). Hill's mean of those gives a bulk modulus of 192 GPa and a shear modulus of 49.3 GPa. These numbers may be far off, and don't count as results."]}, "run_times": {"this_calculation": ["HSE06 relaxation in a fixed cell for the elastic constants, 7 runs (14 atoms, 75 k-points, spin-polarised): from 3.0 min (2 steps) to 38 min (9 steps) on 16 vCPUs, summing to 2.9 h."]}}